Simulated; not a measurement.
{"formula": "Sc5Rh4Pt", "space_group": "P4/mmm", "property": "optical response and colour of a metal", "method": {"name": "r²SCAN", "program": "dft", "known_error": "In our tests on 21 metals, its reflectance near 633 nm missed the measured one by 4 percentage points in the median, but by 19 to 28 in copper, TiN and AuAl₂, and in an earlier test by 38 in VN."}, "notes": ["The spectrum is that of independent particles, without local fields or spin–orbit coupling. The free electrons' damping isn't calculated, but taken as 0.1 eV. The transitions between bands are smeared by 0.1 eV, and their lifetimes, which would smooth peaks and dips, are left out.", "A reflectance is a flat surface's at normal incidence, and the colour is that of its mirror reflection in daylight. They and ε are means over polarisations. The film is free-standing and has that mean ε, and the sunlight is AM1.5G. The sphere is far smaller than the wavelength, and a value for a range is a mean over photon energy. The dip is the lowest clear local minimum from 390 to 750 nm, and its place is only rough.", "The lowest plasmon is taken as the first energy at which ε₁ rises through zero with an ε₂ under 2, or under 5 if that zero is sharp. The strongest peak of energy loss can lie far higher. Over 8 eV ε₁ often grazes zero, so the plasmon can be many eV wide, and another zero could have counted. Its energy hasn't been tested against measurement."], "structure": {"cell": {"a": 3.244, "c": 15.941}, "sites": [["Sc", "1a", 0, 0, 0], ["Sc", "2g", 0, 0, 0.1992], ["Sc", "2g", 0, 0, 0.398], ["Rh", "2h", 0.5, 0.5, 0.0999], ["Rh", "2h", 0.5, 0.5, 0.2997], ["Pt", "1d", 0.5, 0.5, 0.5]], "relaxed_in": "r²SCAN", "starting_structure": "a calculated one from the Open Quantum Materials Database"}, "values": {"unscreened_plasma_energy_of_free_electrons_eV": 4.48, "least_unscreened_plasma_energy_over_polarisations_eV": 4.03, "polarisation_of_plasmon_and_onset": "across c", "lowest_plasmon_eV": 11.3, "interband_onset_eV": null, "reflectance_percent": {"450 nm": 28, "550 nm": 46, "633 nm": 58, "650 nm": 60}, "permittivity_at_633_nm": {"ε1": -6.1, "ε2": 9.9}, "dip_in_reflectance": {"wavelength_nm": 430, "reflectance_percent": 27}, "interband_ε2": {"0.5 eV": 83, "0.75 eV": 48, "1 eV": 32, "1.25 eV": 21, "1.5 eV": 16, "2 eV": 9.2, "3 eV": 5.9, "5 eV": 13}, "plasmonic_quality_−ε1/ε2_at_633_nm": 0.62, "colour_CIELAB": {"L*": 73, "a*": 7, "b*": 23, "C*": 24}, "sunlight_absorbed_by_an_opaque_piece_percent": 40, "daylight_through_a_10_nm_film_percent": 48, "width_of_hyperbolic_range_eV": 0.0, "absorption_of_a_small_sphere_in_water_um2_per_um3": {"400 to 700 nm": 24, "700 to 1350 nm": 5.7}, "mean_interband_ε2_from_800_to_2500_nm": 36}, "ground_state": {"method": "r²SCAN", "program": "dft", "energy_above_hull_meV_per_atom": 10, "magnetic_order": "none"}, "notes_on_the_results": {"notes": ["The free electrons' plasma energy is 4.48 eV (4.7 across c and 4.0 along c). The plasmon is given for light polarised across c, where the crystal conducts best. That polarisation's ε₁ first rises through zero at 2.43 eV, but with an ε₂ of 6.0 that is too damped to count as a plasmon. The lowest zero that is sharp, or has little loss, is the plasmon at 11.30 eV.", "Up to 8 eV, the mean ε₂ of the transitions between bands has a local peak of 23 at 4.4 eV. For light polarised across c, the ε₂ of the transitions between bands is already over 1 at 0.3 eV, the lowest energy that is looked at, so no onset is given. A clear window, in which it stays under 1 just above the plasmon, is looked for only where the plasmon lies under 5 eV.", "Between 0.5 and 5 eV, a small sphere of it in water absorbs with its most prominent peak at 2.32 eV, where its cross-section for each volume is 35 μm² per μm³ and ε is −1.6 + 6.5i. The sphere's plasmon needs ε₁ near −3.5 and a small ε₂.", "From 4.47 eV to 4.54 eV, ε₁ is negative for one polarisation and positive for another. But to count as hyperbolic it has to be larger in size than ε₂ in both, and no such range is 0.05 eV wide. Within that stretch it comes nearest at 4.50 eV, where ε is 1.1 + 22i across c and −1.5 + 24i along c."]}, "run_times": {"this_property": ["r²SCAN single point with independent-particle optics (10 atoms, 507 k-points, 175 bands, k·p interpolation between the k-points): 2.1 min on 4 vCPUs (AMD EPYC)."]}}